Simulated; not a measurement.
{"formula": "Y3TaB7", "space_group": "Cmcm", "property": "optical response and colour of a metal", "method": {"name": "r²SCAN", "program": "dft", "known_error": "In our tests on 21 metals, its reflectance near 633 nm missed the measured one by 4 percentage points in the median, but by 19 to 28 in copper, TiN and AuAl₂, and in an earlier test by 38 in VN."}, "notes": ["The spectrum is that of independent particles, without local fields or spin–orbit coupling. The free electrons' damping isn't calculated, but taken as 0.1 eV. The transitions between bands are smeared by 0.1 eV, and their lifetimes, which would smooth peaks and dips, are left out.", "A reflectance is a flat surface's at normal incidence, and the colour is that of its mirror reflection in daylight. They and ε are means over polarisations. The film is free-standing and has that mean ε, and the sunlight is AM1.5G. The sphere is far smaller than the wavelength, and a value for a range is a mean over photon energy.", "The lowest plasmon is taken as the first energy at which ε₁ rises through zero with an ε₂ under 2, or under 5 if that zero is sharp. The strongest peak of energy loss can lie far higher. Over 8 eV ε₁ often grazes zero, so the plasmon can be many eV wide, and another zero could have counted. Its energy hasn't been tested against measurement."], "values": {"unscreened_plasma_energy_of_free_electrons_eV": 2.47, "least_unscreened_plasma_energy_over_polarisations_eV": 1.75, "polarisation_of_plasmon_and_onset": "along a", "lowest_plasmon_eV": 18.47, "interband_onset_eV": null, "reflectance_percent": {"450 nm": 38, "550 nm": 40, "633 nm": 41, "650 nm": 41}, "permittivity_at_633_nm": {"ε1": 4.5, "ε2": 12}, "interband_ε2": {"0.5 eV": 46, "0.75 eV": 24, "1 eV": 21, "1.25 eV": 19, "1.5 eV": 14, "2 eV": 12, "3 eV": 9.8, "5 eV": 8.3}, "colour_CIELAB": {"L*": 69, "a*": 0, "b*": 3, "C*": 3}, "sunlight_absorbed_by_an_opaque_piece_percent": 53, "daylight_through_a_10_nm_film_percent": 36, "width_of_hyperbolic_range_eV": 0.0, "absorption_of_a_small_sphere_in_water_um2_per_um3": {"400 to 700 nm": 15, "700 to 1350 nm": 7.6}, "mean_interband_ε2_from_800_to_2500_nm": 23}, "structure": {"cell": {"a": 3.516, "b": 16.065, "c": 9.563}, "sites": [["Y", "4c", 0, 0.2444, 0.25], ["Y", "8f", 0, 0.1075, 0.559], ["Ta", "4c", 0, 0.0529, 0.25], ["B", "4c", 0, 0.4552, 0.25], ["B", "8f", 0, 0.2734, 0.5334], ["B", "8f", 0, 0.3656, 0.6457], ["B", "8f", 0, 0.4804, 0.592]], "relaxed_in": "r²SCAN", "starting_structure": "a calculated one from the Alexandria database"}, "ground_state": {"method": "r²SCAN", "program": "dft", "energy_above_hull_meV_per_atom": 26, "magnetic_order": "none"}, "notes_on_the_results": {"notes": ["The free electrons' plasma energy is 2.47 eV (3.2 along a, 1.7 along b and 2.2 along c). The plasmon is given for light polarised along a, where the crystal conducts best. That polarisation's ε₁ first rises through zero at 1.70 eV, but with an ε₂ of 8.4 that is too damped to count as a plasmon. The lowest zero that is sharp, or has little loss, is the plasmon at 18.47 eV.", "For light polarised along a, the ε₂ of the transitions between bands is already over 1 at 0.3 eV, the lowest energy that is looked at, so no onset is given. A clear window, in which it stays under 1 just above the plasmon, is looked for only where the plasmon lies under 5 eV.", "At 633 nm, depending on the polarisation, it reflects 35% along a, 44% along b and 43% along c, a contrast of 9 points.", "The absorption of a small sphere of it in water has no strong, clear peak between 0.5 and 5 eV, but rises to 42 μm² per μm³ by 5 eV. The sphere's plasmon needs ε₁ near −3.5 and a small ε₂.", "From 0.58 eV to 1.70 eV, ε₁ is negative for one polarisation and positive for another, and that is the widest of several such stretches. But to count as hyperbolic it has to be larger in size than ε₂ in both, and no such range is 0.05 eV wide. Within that stretch it comes nearest at 1.00 eV, where ε is −18 + 24i along a, 18 + 24i along b and 10 + 17i along c."]}, "run_times": {"this_property": ["r²SCAN single point with independent-particle optics (22 atoms, 240 k-points, 126 empty bands, k·p interpolation between the k-points): 19 min on 16 vCPUs (AMD EPYC)."]}}